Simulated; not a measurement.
{"formula": "V2O3(SO4)2", "space_group": "P2_1/c", "property": "orbital make-up of the electronic states", "method": {"name": "r²SCAN, with Löwdin's projections of the states", "program": "our DFT code", "known_error": "In our tests on 61 crystals, our DFT code and VASP agreed within 0.05 eV on a centre and 1 point on a share nine times in ten, but another choice of orbitals often changes a share by 10 to 60% of itself, and typically moves a centre by 0.1 eV, or by 0.3 for an early metal's d and 0.7 for a metal's p."}, "notes": ["Our DFT code projects the states on free atoms' orbitals, made orthogonal by Löwdin's method, and our own script averages over energy, so counts and shares are approximate.", "A shell's centre is the mean energy of the middle 80% of its filled states, over all its element's atoms, and its marks are the means around their 10% and 90% points. Its count includes its share of the bonds, so a formally empty shell has one too.", "What a shell has below the lowest energy that is counted, as in the 2s bands of N, O and F, is left out, so its count can be short.", "Energies are from the valence-band top, and states are counted down to −12 eV. A shell may have gaps between its marks, so its centre is a mean and needn't be a level. Weight in a distant band can pull a mark far out, and the centre too.", "The shares of the highest filled and the lowest empty state are means over any states that are degenerate with them. Those within 0.3 eV can differ, since a flatter band nearby can outweigh that state.", "The rest of the states lies in shells that aren't named, such as most elements' outer s, or in no orbital, as between the atoms. Most metals' empty p shells aren't projected on, so their neighbours' counts and shares take in part of that weight.", "The remaining notes are on the crystal's structure and ground state.", "In our tests on thirteen oxides of pentavalent V, the gap in r²SCAN was from 13% narrower than the measured one to 30% wider, and more often wider."], "structure": {"cell": {"a": 9.889, "b": 9.01, "c": 9.525, "beta": 105.18}, "sites": [["V", "4e", 0.1689, 0.1292, 0.3582], ["V", "4e", 0.3221, 0.6253, 0.1219], ["S", "4e", 0.0265, 0.7146, 0.927], ["S", "4e", 0.3971, 0.5755, 0.7889], ["O", "4e", 0.0034, 0.5716, 0.8562], ["O", "4e", 0.025, 0.1598, 0.174], ["O", "4e", 0.042, 0.2297, 0.4518], ["O", "4e", 0.1785, 0.7448, 0.9897], ["O", "4e", 0.2507, 0.5153, 0.7484], ["O", "4e", 0.254, 0.6089, 0.2506], ["O", "4e", 0.2586, 0.0374, 0.5207], ["O", "4e", 0.2673, 0.2373, 0.8543], ["O", "4e", 0.409, 0.6773, 0.6701], ["O", "4e", 0.4307, 0.6481, 0.9292], ["O", "4e", 0.4923, 0.0506, 0.2834]], "relaxed_in": "r²SCAN", "starting_structure": "a measured one from the Crystallography Open Database"}, "values": {"filled_shells": {"V 3d": {"electrons_per_atom": 2.9, "centre_eV": -3.16, "lower_mark_eV": -6.0, "upper_mark_eV": -1.3}, "S 3p": {"electrons_per_atom": 1.2, "centre_eV": -6.13, "lower_mark_eV": -7.1, "upper_mark_eV": -2.9}, "O 2p": {"electrons_per_atom": 4.7, "centre_eV": -2.64, "lower_mark_eV": -6.7, "upper_mark_eV": -0.4}}, "shares_within_0.3_eV_of_the_valence_band_top_percent": {"O 2p": 98, "V 3d": 1, "the rest": 1}, "shares_within_0.3_eV_of_the_conduction_band_bottom_percent": {"V 3d": 76, "O 2p": 21, "S 3p": 1, "the rest": 2}, "shares_of_the_highest_filled_state_percent": {"O 2p": 99, "the rest": 1}, "shares_of_the_lowest_empty_state_percent": {"V 3d": 78, "O 2p": 19, "S 3p": 1, "the rest": 3}}, "ground_state": {"method": "r²SCAN", "program": "our DFT code", "energy_above_hull_meV_per_atom": 0, "magnetic_order": "none"}, "run_times": {"this_property": ["Our DFT code, r²SCAN single point with density of states (60 atoms, 3×3×3 k-mesh, 6×6×6 k-mesh for the density of states): 2.9 min on 16 vCPUs (AMD EPYC)."]}}